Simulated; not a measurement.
{"title": "Diffusion of Mg through Pd₂Si, by Pd vacancies", "series": ["Guests in Pd₂Si, on the Pd site", "Mg in silicides, on a metal's site"], "method": "Plane-wave PAW DFT in our DFT code, in a neutral periodic cell of the ideal crystal, of fixed size, at 0 K, with no zero-point energy or spin–orbit coupling. The learned potential PET-OMat-S 1.0 proposed starting structures, and gives none of the values. r²SCAN relaxed them with quicker settings: a 2×2×2 k-mesh, a smearing of 0.2 eV, coarser grids, larger cores for a host's late metals, and plane waves that fade out around 390 eV. r²SCAN's energies are single points at those structures, on a 6×6×5 mesh (interpolated from a coarser one) with that cutoff at 390 eV and a search for lower electronic and magnetic states, and are extrapolated from a smearing of 0.1 eV to none. PBEsol, RPBE and optB86b-vdW gave single points on the coarse mesh, with spin only where r²SCAN has moments and with those structures stretched to each one's own lattice, and take r²SCAN's correction for the mesh.", "search": "The potential found 23 forms and tried 96 paths between them. r²SCAN then made 16 relaxations, screened the saddles that could matter by single points, and made 15 climbing-image elastic bands, from bent starts. No saddle's vibrations were calculated. The search allows one vacancy, within 5.1 Å of the guest, and at most one host atom on a wrong site, so it leaves out clusters of vacancies. This is diffusion through the perfect lattice, while in a real film grain boundaries are often much faster.", "definitions": "The migration barrier is the highest saddle of the lowest path found on which the guest can travel without end, over the defect's lowest form. The pair has to travel as a whole, so the vacancy must also get round the guest, or leave it and come back. A binding energy is positive where the two attract. The activation energies are the highest saddle over the lone guest on its site, with and without the cost of making the vacancy, and hold at low temperature while few guests are paired. But where a vacancy costs less than the binding energy, most guests on these sites are paired in equilibrium, so the one with equilibrium vacancies counts from the pair, and equals the migration barrier. Clusters aren't allowed for. A guest that prefers another sort of site has to pay that difference too. A removed host atom goes to a reservoir at either of two limits. Each is where the host meets that pure element (face-centred cubic Pd; diamond-cubic Si) or, if that comes first, where the other element's vacancies cost nothing. Each method has its own limits, which are named as in r²SCAN. These are outer bounds, which ignore antisites, the host's other compounds and any that the guest would form. A relaxation volume is by how much the defect would swell the crystal at a fixed shape (which the bulk modulus also assumes), and directions are on the conventional cell's three axes.", "known_errors": "Against measurements, the main method's activation energies with equilibrium vacancies, taken at a pure element's chemical potential or midway between the two and not at these records' narrower limits, were 51% off on average (2.25 eV, and at worst 101% too high, for Mo in MoSi₂) for 10 cases in TiC, ZrC, NbC, NiAl, MoSi₂, TiSi₂, CoSi₂ and TiN, and 9 were too high. That misses our mark for the values. The other functionals erred alike. The cell's size and the search's limits explain a part. The rest, which wasn't tested, is probably that real samples are off stoichiometry, and diffuse by clusters of defects or along boundaries. So diffusion in a real film may be many decades faster. The barrier wasn't checked apart from the other terms. In tests, a final mesh 1.6 times as dense moved 9 barriers by 0.01 eV on average (0.4% of their size, and 0.03 eV at most), and 21 vacancies' formation energies by 0.03 eV on average (1.4% of their size, and 0.13 eV at most). Cells of twice the size moved 14 barriers by 0.09 eV on average (3.0% of their size, and 0.39 eV at most), and 12 vacancies' formation energies by 0.07 eV on average (2.3% of their size, and 0.29 eV at most). VASP in our DFT code's place moved 7 barriers by 0.01 eV on average (0.3% of their size, and 0.02 eV at most), and 4 vacancies' formation energies by 0.01 eV on average (0.3% of their size, and 0.02 eV at most). The search can miss a lower path or form. Of 53 routes that a test searched again, twice as hard and with other potentials, 4 ended with a saddle or a resting form over 0.1 eV lower, and 2 with one that much higher, by up to 23% of the barrier. Binding energies are less sure in proportion. The denser mesh moved 7 of them by 0.03 eV on average (9% of their size, and 0.06 eV at most), and the larger cells moved 10 by 0.04 eV (10%, and 0.14 eV at most).", "doubts": ["Some of these results are doubtful; see the notes after them."], "host": {"name": "Pd₂Si", "structure": "Fe₂P type", "space_group": "P-62m (189)", "r²SCAN lattice constants, Å": [6.468, 6.468, 3.505], "r²SCAN bulk modulus, GPa": 194, "supercell": "108 sites, at least 11.2 Å from their images", "formation energy, eV per atom": {"r²SCAN": -0.69, "PBEsol": -0.76, "RPBE": -0.66, "optB86b-vdW": -0.67}, "r²SCAN mean Bader charges, e": {"Pd": -0.39, "Si": 0.78}, "r²SCAN chemical potentials, in eV from the pure elements'": {"Pd-rich": {"Pd": 0.0, "Si": -2.08}, "Si-rich": {"Pd": -1.04, "Si": 0.0}}}, "values": {"migration barrier, eV": {"r²SCAN": 1.17, "PBEsol": 1.54, "RPBE": 1.07, "optB86b-vdW": 1.35}, "vacancy's formation energy, eV": {"against pure Pd": {"r²SCAN": 1.58, "PBEsol": 1.71, "RPBE": 1.44, "optB86b-vdW": 1.64}, "Pd-rich": {"r²SCAN": 1.58, "PBEsol": 1.71, "RPBE": 1.44, "optB86b-vdW": 1.64}, "Si-rich": {"r²SCAN": 0.54, "PBEsol": 0.57, "RPBE": 0.45}}, "activation energy with equilibrium vacancies, eV": {"Pd-rich": {"r²SCAN": 2.72, "PBEsol": 3.17, "RPBE": 2.48, "optB86b-vdW": 2.87}, "Si-rich": {"r²SCAN": 1.68, "PBEsol": 2.02, "RPBE": 1.49, "optB86b-vdW": 1.86}}, "binding energy of the lowest pair, eV": {"r²SCAN": 0.03, "PBEsol": 0.09, "RPBE": 0.03, "optB86b-vdW": 0.12}, "activation energy at a fixed concentration of vacancies, eV": {"r²SCAN": 1.14, "PBEsol": 1.45, "RPBE": 1.04, "optB86b-vdW": 1.23}, "the path's highest hop that moves the guest": {"in which": "the guest moves 3.43 Å", "its top over the lowest pair, eV": {"r²SCAN": 0.45, "PBEsol": 0.68, "RPBE": 0.42, "optB86b-vdW": 0.64}}, "directions": "That barrier is for travel within the (0 0 1) plane or any equivalent. A vacancy that goes further than 5.1 Å from the guest wasn't tried, and might open more directions at that barrier.", "migration barrier in all three dimensions (an upper bound), eV": {"r²SCAN": 1.5, "PBEsol": 1.74, "RPBE": 1.36, "optB86b-vdW": 1.56}}, "rates": {"about": "Each is log₁₀ of a rate in s⁻¹, as ν exp(−E/kT) with that functional's energy. ν is 2.8 THz, the frequency in a sine-shaped well of the limiting hop's r²SCAN height, length and mass. That leaves out the entropy and the number of equivalent hops, which can add two or more decades, and an error of 0.1 eV is 0.75 decades at 400 °C.", "one pair's passages over the highest saddle": {"100 °C": {"r²SCAN": -3.4, "PBEsol": -8.4, "RPBE": -2.0, "optB86b-vdW": -5.8}, "400 °C": {"r²SCAN": 3.7, "PBEsol": 0.9, "RPBE": 4.5, "optB86b-vdW": 2.3}, "800 °C": {"r²SCAN": 6.9, "PBEsol": 5.2, "RPBE": 7.4, "optB86b-vdW": 6.1}}}, "the lowest form, in r²SCAN": {"form": "The guest is on a site of Pd, 0.05 Å from its centre. Empty site: Pd (4.6 Å from the guest).", "guest's nearest atoms' distances, Å": {"Pd": [2.75, 2.77, 2.82, 2.82, 2.84, 2.85, 3.21, 3.3, 3.34, 3.37, 3.45, 3.5], "Si": [2.82, 2.83, 2.83, 2.83, 2.84]}, "guest's Bader charge, e": 1.64, "guest's Bader volume, Å³": 5.5, "guest's moment, μB": 0.0, "relaxation volume, Å³": -3.2, "atoms around the guest (x y z from it, Å)": "Pd 2.12 -0.01 1.76; Pd 2.11 -0.01 -1.79; Pd -1.73 1.46 -1.67; Pd -1.75 -1.45 -1.67; Si -2.82 0.02 0.07; Si 0.67 1.95 1.94; Si 0.66 -1.95 1.95; Si 0.66 1.96 -1.94; Si 0.65 -1.95 -1.95; Pd -1.76 -1.46 1.68; Pd -1.76 1.48 1.68; Pd 2.40 2.13 -0.01; Pd -0.44 -3.27 -0.02; Pd 2.53 -2.18 -0.02; Pd -0.49 3.33 -0.02; Pd -0.09 0.01 3.45; Pd -0.07 0.00 -3.50"}, "the highest saddle, in r²SCAN": {"on a hop in which": "an atom of Pd moves 2.61 Å", "guest's nearest atoms' distances, Å": {"Pd": [2.71, 2.75, 2.77, 2.78, 2.91, 3.29, 3.34, 3.39, 3.49, 3.49, 3.5], "Si": [2.74, 2.84, 2.86, 2.87, 2.88]}, "guest's Bader charge, e": 1.63, "guest's Bader volume, Å³": 5.7, "guest's moment, μB": 0.0, "relaxation volume, Å³": 9.0, "atoms around the guest (x y z from it, Å)": "Pd 2.09 0.04 1.73; Si -2.74 0.09 0.00; Pd 2.11 0.03 -1.76; Pd -1.73 -1.33 1.71; Pd -1.72 -1.35 -1.72; Si 0.73 2.06 1.81; Si 0.69 2.02 -1.89; Si 0.58 -1.78 2.17; Si 0.62 -1.81 -2.15; Pd -1.80 1.59 -1.65; Pd -0.29 3.28 -0.03; Pd 2.47 2.24 -0.04; Pd -0.19 0.35 3.36; Pd 2.73 -2.18 0.00; Pd -0.80 -3.40 0.01; Pd -0.11 0.21 -3.49"}, "path": {"about": "Energies here are r²SCAN's with the quicker settings, over form A, which is the lowest with the final ones. These hops can be repeated without end, and each round advances the guest by 3.23 Å along [0 1 0] on average.", "forms": {"A": {"energy, eV": 0.0, "form": "The guest is on a site of Pd, 0.05 Å from its centre. Empty site: Pd (4.6 Å from the guest)."}, "B": {"energy, eV": 0.07, "form": "The guest is on a site of Pd, 0.08 Å from its centre. Empty site: Pd (4.5 Å from the guest)."}, "C": {"energy, eV": 0.24, "form": "The guest is on a site of Pd, 0.09 Å from its centre. Empty site: Pd (2.9 Å from the guest)."}, "D": {"energy, eV": 0.08, "form": "The guest is on a site of Pd, 0.13 Å from its centre. Empty site: Pd (3.5 Å from the guest)."}, "E": {"energy, eV": 0.06, "form": "The guest is on a site of Pd, 0.09 Å from its centre. Empty site: Pd (3.4 Å from the guest)."}}, "hops": [{"from": "A", "to": "B", "in which": "an atom of Pd moves 2.67 Å", "top, eV": 1.17}, {"from": "B", "to": "C", "in which": "an atom of Pd moves 2.61 Å", "top, eV": 1.24}, {"from": "C", "to": "D", "in which": "an atom of Pd moves 2.47 Å", "top, eV": 0.88}, {"from": "D", "to": "E", "in which": "an atom of Pd moves 2.95 Å", "top, eV": 0.86}, {"from": "E", "to": "D", "in which": "the guest moves 3.43 Å", "top, eV": 0.47}, {"from": "D", "to": "C", "in which": "an atom of Pd moves 2.47 Å", "top, eV": 0.88}, {"from": "C", "to": "B", "in which": "an atom of Pd moves 2.61 Å", "top, eV": 1.24}, {"from": "B", "to": "A", "in which": "an atom of Pd moves 2.67 Å", "top, eV": 1.17}]}, "notes_on_the_results": {"doubts": ["With the highest saddle the whole cell distorts (its far half by 0.17 Å), so that energy may depend much on the cell's size."]}, "run_times": ["r²SCAN relaxation of the perfect supercell, in our DFT code (108 atoms): 83 s on 16 vCPUs (AMD EPYC).", "r²SCAN single points at the full cutoff, on the fine mesh with a search for lower electronic states, and on the coarse mesh, in our DFT code, 10 runs (107 to 108 atoms): 27 to 37 s each on one H100.", "single points in PBEsol, RPBE, optB86b-vdW, in our DFT code, 4 runs (107 to 108 atoms): 11 to 33 s each on one H100.", "relaxations of a reference crystal or molecule in each functional, in our DFT code, 8 runs (1 to 9 atoms): 5 to 43 s each on 8 vCPUs (AMD EPYC, Intel Xeon).", "a search for forms and paths with the learned potential PET-OMat-S 1.0, which only proposes structures (107 atoms): 1,080 s on 8 vCPUs (AMD EPYC).", "a stretch of the search for the lowest path, which is many r²SCAN relaxations and elastic bands, in our DFT code (107 atoms): 391 s on one H100.", "a search for single sites' forms with the learned potential PET-OMat-S 1.0, which only proposes structures, 2 runs (107 to 108 atoms): 148 to 696 s each on 4 vCPUs (AMD EPYC, Intel Xeon).", "r²SCAN relaxations of one site, in our DFT code, 2 runs (107 to 108 atoms): 191 to 579 s each on 8 vCPUs (AMD EPYC 9755, Intel Xeon)."]}